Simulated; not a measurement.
{"formula": "Te", "space_group": "P3_121", "property": "point defect", "of": {"defect": "Sb on Te's site"}, "method": {"name": "HSE06 supercell at one k-point, with the atoms relaxed from where r²SCAN+rVV10 left them after a search in PBEsol, and corrected for its size, with r²SCAN+rVV10's changes of energy in a larger supercell of 117 atoms", "program": "VASP 6.6.1, with our DFT code for the band gap and the permittivities, our DFT code for the step to the valence-band top and the gap's change on relaxing, and pydefect 0.10.1 for the correction", "known_error": "Only two deep acceptors' levels were checked, which were 0.06 and 0.13 eV deeper than measured; those tests had no larger supercell and no relaxation in the hybrid. Any check of this hybrid's levels against measurement, here or in the notes, used r²SCAN's step from the supercell's highest filled level to the valence-band top. None was repeated with the hybrid's own step, which is used here. That step is calculated in our DFT code, and is taken to be the same in VASP."}, "notes": ["Only the nearest neighbours are listed, so longer bonds may be left out.", "A shallow level's depth isn't the hybrid's own, since the model takes its mass and permittivity from the study in r²SCAN.", "The remaining notes are on the crystal's structure and ground state.", "The ground state's two gaps alone don't show whether spin–orbit coupling has inverted the bands.", "With spin–orbit coupling a gap in r²SCAN+rVV10 is usually too narrow, unless the bands are inverted, so it needn't be nearer the real one than the gap without."], "caution": "The crystal's structure or ground state is in some doubt; see the notes after the results.", "values": {"host_band_gap_eV": 0.6, "stable_charges": [0, -1], "transition_levels": [{"charges": "0/-1", "above_valence_band_eV": 0.0, "below_conduction_band_eV": 0.6, "kind": "shallow acceptor"}]}, "structure": {"cell": {"a": 4.466, "c": 5.949}, "sites": [["Te", "3a", 0.2649, 0, "1/3"]], "relaxed_in": "r²SCAN+rVV10", "starting_structure": "a measured one from the Crystallography Open Database"}, "ground_state": {"method": "r²SCAN+rVV10", "program": "our DFT code", "energy_above_hull_meV_per_atom": 0, "magnetic_order": "none"}, "notes_on_the_results": {"notes": ["Charges from +1 to −1 were calculated, in a supercell of 54 atoms whose images lie 13.4 Å apart. There, at one mean-value k-point, away from Γ, VASP relaxed nine defect structures with PBEsol, and then, with r²SCAN+rVV10, the best at each charge that the defect held. A relaxation stops, often at its first step in the second functional, once it is predicted to gain under 4 meV more in the first or 8 meV in the second, and that gain is counted. One that runs out of steps may have up to 50 meV left. The size correction (after Kumagai and Oba) uses a static permittivity of 38 to 54 by axis. Across a direct gap of only 0.34 eV that permittivity may be too large, and so the correction too small.", "VASP then relaxed the perfect cell and two of the defect's structures in HSE06, on the same lattice but without dispersion forces. The perfect cell's atoms moved by up to 0.04 Å, which gained 0.27 eV, and the defect's structures were given the same moves beforehand. The valence-band top is the perfect cell's highest level, moved by HSE06's own step from its k-point to the true top, and the gap of 0.6 eV is HSE06's by our DFT code. These values leave out spin–orbit coupling, which narrows the ground state's gap by 0.18 eV. The step from the perfect cell's highest filled level to the valence-band top is 0.35 eV, by two HSE06 runs in our DFT code: the relaxed perfect supercell at its one k-point, and the crystal's own cell on a k-mesh, with its atoms given that part of the supercell's moves which keeps the crystal's symmetry. Having only one k-point shifts that level, usually downwards through the exact exchange, and counting the step from it cancels that error.", "With r²SCAN+rVV10, VASP also relaxed the states that are stable or nearly so in a larger supercell, of 117 atoms whose images lie 17.2 Å apart, and corrected them likewise. That changed their energies by +0.05 eV at −1. HSE06 wasn't run in that cell, and its energies at those charges are given the same changes.", "As the Fermi level rises through the gap, the defect's charge goes from 0 to −1. (0/−1) is shallow: no deeper state of its hole was found, and a hydrogen-like model with a calculated band mass of 0.28 free-electron masses binds it by under 0.01 eV. No positive state was found to be stable in the gap.", "Counting from the valence-band top, the study from r²SCAN+rVV10's energies, in the same gap, has (0/−1) shallow, under 0.01 eV from the valence-band top by a hydrogen-like model.", "At a charge of −1, it has 6 Te at 2.83 to 3.44 Å, where Te had 4 Te at 2.81 to 3.53 Å.", "The defect's own relaxation in HSE06 gained 0.02 eV at 0 and 0.02 eV at −1.", "The remaining notes are on the crystal's structure and ground state.", "Learned potentials relaxed some other structures of this formula and put them higher, and DFT didn't calculate them, so one may still be lower.", "In r²SCAN+rVV10, a gap as narrow as this crystal's is often half the real one, or less."]}, "run_times": {"this_property": ["Our DFT code, r²SCAN single point, 2 runs (3 atoms): 4 s (100 k-points) and 4 s (525 k-points) on 4 vCPUs.", "Our DFT code, r²SCAN single point with band energies, 5 runs (3 atoms): from 6 s (288 k-points, bands at 14 k-points) to 12 s (288 k-points, bands at 132 k-points) on 4 vCPUs, summing to 43 s.", "Our DFT code, HSE06 single point with band energies (3 atoms, 144 k-points, bands at 3 k-points): 27 s on 16 vCPUs (AMD EPYC).", "Our DFT code, r²SCAN DFPT Γ-point phonons, permittivity and Born charges with their ground state (3 atoms, 525 k-points, 972-point k-mesh for the density and further k-points of its own for the field's response): 2.9 min on 4 vCPUs (Intel Xeon Platinum 8259CL).", "pydefect, finite-size charge corrections, 10 runs: 2 to 3 s each on 4 vCPUs (AMD EPYC), summing to 22 s.", "Our DFT code, HSE06 single point of the perfect supercell for the step to the valence-band top (54 atoms, 1 k-point): 19 s on 16 vCPUs (Intel Xeon).", "Our DFT code, HSE06 single point with band edges, on the relaxed atoms, for the step to the valence-band top (3 atoms, 245 k-points): 10 s on 16 vCPUs (Intel Xeon).", "Our DFT code, HSE06 single point with band edges for the step to the valence-band top (3 atoms, 245 k-points): 51 s on 16 vCPUs (Intel Xeon).", "Its runs, timed or not, include those on the perfect crystal, and the semilocal search for the defect's structures."]}}